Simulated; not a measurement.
{"formula": "C2H6KO10P2V2", "space_group": "P-1", "property": "refractive index and optical absorption", "method": {"name": "r²SCAN+U+rVV10 by independent particles, moved to HSE06's gap, without excitons, local fields, phonons or spin–orbit coupling", "program": "dft", "known_error": "We have no test on magnets, and in our tests on 54 other crystals with direct gaps over 1.2 eV, it missed the refractive index measured below the gap by 3% on average."}, "notes": ["In a magnet one shift for all transitions is crude, and those within an ion's own shell, which colour many such crystals, are missing.", "The onsets share the error of HSE06's gap. In our tests on seven magnetic oxides of Ti or V, HSE06's gap was 0.9 to 2.2 eV wider than the measured one.", "Coordinates of k are in the reciprocal axes of the conventional cell.", "The remaining notes are on the crystal's structure and ground state.", "r²SCAN+U+rVV10 can choose the wrong magnetic order, or give one to a crystal that really has none.", "A U can give moments to a compound with one d electron that really has none, as it does the metal SrVO₃, and VO₂, whose ions really pair."], "caution": "Some of these results are doubtful; see the notes after them.", "values": {"refractive_index_at_long_wavelengths": 1.73, "electronic_permittivity": 3.0, "refractive_index_at_589_nm": 1.76, "refractive_index_at_589_nm_by_polarisation": {"at 49° from b": 1.7, "at 17° from c": 1.72, "at 44° from a": 1.86}, "birefringence_at_long_wavelengths": 0.154, "birefringence_at_589_nm": 0.169, "abbe_number": 37, "onset_of_direct_absorption_at_1_per_μm_eV": 3.75, "onset_above_band_gap_eV": 0.24, "onset_of_direct_absorption_at_10_per_μm_eV": 5.58, "direct_absorption_at_589_nm_per_μm": 0, "efficiency_of_an_ideal_solar_cell_0.5_μm_thick_by_direct_absorption_percent": 0.4}, "structure": {"cell": {"a": 7.287, "b": 7.936, "c": 9.932, "alpha": 73.68, "beta": 69.79, "gamma": 79.89}, "sites": [["K", "2i", 0.1742, 0.1834, 0.3634], ["V", "2i", 0.1966, 0.7325, 0.2491], ["V", "2i", 0.2468, 0.9853, 0.7315], ["H", "2i", 0.1345, 0.5201, 0.8389], ["H", "2i", 0.2171, 0.4497, 0.9939], ["H", "2i", 0.2765, 0.4951, 0.5739], ["H", "2i", 0.4434, 0.5264, 0.6576], ["H", "2i", 0.4326, 0.1635, 0.9144], ["H", "2i", 0.4538, 0.824, 0.9709], ["C", "2i", 0.0923, 0.4522, 0.956], ["C", "2i", 0.4165, 0.5465, 0.5522], ["P", "2i", 0.0454, 0.2323, 0.9704], ["P", "2i", 0.3976, 0.7797, 0.4769], ["O", "2i", 0.0191, 0.177, 0.6641], ["O", "2i", 0.0009, 0.8681, 0.8678], ["O", "2i", 0.1386, 0.7445, 0.0767], ["O", "2i", 0.204, 0.5251, 0.3251], ["O", "2i", 0.2226, 0.147, 0.8678], ["O", "2i", 0.2263, 0.8647, 0.5856], ["O", "2i", 0.3491, 0.8195, 0.3311], ["O", "2i", 0.4045, 0.1542, 0.5559], ["O", "2i", 0.4177, 0.8552, 0.7858], ["O", "2i", 0.4569, 0.7946, 0.0726]], "relaxed_in": "r²SCAN+U+rVV10 (U = 1 eV on V)", "starting_structure": "a measured one from the Crystallography Open Database"}, "ground_state": {"method": "r²SCAN+U+rVV10", "program": "dft", "energy_above_hull_meV_per_atom": 135, "magnetic_order": "ferromagnetic", "kind_of_order_is_decided_in_this_method": false}, "notes_on_the_results": {"notes": ["Every transition is moved up by 1.55 eV, which makes the least direct gap 3.51 eV, as in HSE06. That is also its band gap.", "The transition across r²SCAN+U+rVV10's least direct gap, at the zone-boundary point k = (0.5, 0, 0.5), is forbidden or nearly so: its Kane energy 2|p|²/m is under 0.01 eV. The first transition at that point whose mean Kane energy is 1 eV or more lies 2.71 eV higher.", "Some polarisation reaches 1 per μm at 3.55 eV, but from 4.32 to 5.09 eV none does, and only at 5.59 eV do they all. The first polarisation lies at 21° from c and the last at 43° from b, 90° apart. In between, the strongest absorption falls back to 0.00 per μm, at 4.97 eV.", "Up to 11 eV, the mean ε₂, smoothed by 0.1 eV, has peaks of 2.3 at 6.2 eV, 3.0 at 7.6 eV, 2.9 at 8.7 eV and 2.0 at 9.9 eV.", "A weaker band lies below the main absorption, and the onset at 1 per μm may be either's.", "The remaining notes are on the crystal's structure and ground state.", "The magnetic order is undecided, since the lowest states are too close to rank with confidence.", "The gap depends on the order: in r²SCAN+U+rVV10 and on the same k-points, another state, with opposed spins and no net moment, has a gap that is 0.12 eV wider."]}, "run_times": {"this_property": ["HSE06 single point with band energies (46 atoms, 18 k-points, bands at 6 k-points, spin-polarised): 65 s on 32 vCPUs (Intel Xeon).", "r²SCAN+U+rVV10 single point with independent-particle optics (46 atoms, 80 k-points, 259 bands, k·p interpolation between the k-points, spin-polarised): 6.0 min on 16 vCPUs (Intel Xeon).", "r²SCAN+U+rVV10 single point with independent-particle optics (46 atoms, 80 k-points, 1 k-point for the optics, 82 empty bands, spin-polarised): 2.8 min on 16 vCPUs (Intel Xeon).", "Together these used 2.9 vCPU-hours."]}}